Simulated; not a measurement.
{"formula": "Ba3CaSb2O9", "space_group": "P-3m1", "property": "electric field gradients and quadrupole couplings", "method": {"name": "r²SCAN", "program": "dft", "known_error": "In our tests on 74 crystals, 83 quadrupole couplings of various elements lay typically 10% from the measured ones, and within 25% four times in five, though small ones can be far off."}, "notes": ["The gradients are for atoms at rest. Vzz is the tensor's principal value of largest size. A coupling is the size of eQVzz/h, for the isotope's tabulated quadrupole moment Q (Stone, IAEA, INDC(NDS)-0833, 2021). A site's number counts its element's sites in the structure's order.", "Spin–orbit coupling is left out, which can move the gradients at and beside Sb. In our tests it moved some heavy elements' by next to nothing, and Bi's in Bi₂Se₃ by over half.", "The remaining notes are on the crystal's structure and ground state.", "The gap in r²SCAN is typically 20 to 30% too narrow, by our tests."], "caution": "The crystal's structure or ground state is in some doubt; see the notes after the results.", "values": {"sites": {"Ba1": {"Vzz_1e21_V_per_m2": -3.69, "asymmetry": 0.0, "isotope": "137Ba", "quadrupole_coupling_size_MHz": 21.1, "highest_NQR_line_MHz": 10.5}, "Ba2": {"Vzz_1e21_V_per_m2": 2.43, "asymmetry": 0.0, "isotope": "137Ba", "quadrupole_coupling_size_MHz": 13.9, "highest_NQR_line_MHz": 6.93}, "Ca": {"Vzz_1e21_V_per_m2": -1.39, "asymmetry": 0.0, "isotope": "43Ca", "quadrupole_coupling_size_MHz": 1.37, "highest_NQR_line_MHz": 0.294}, "Sb": {"Vzz_1e21_V_per_m2": 6.94, "asymmetry": 0.0, "Vzz_axis": "along c", "isotope": "121Sb", "quadrupole_coupling_size_MHz": 91.1, "highest_NQR_line_MHz": 27.3}, "O1": {"Vzz_1e21_V_per_m2": 13.7, "asymmetry": 0.03, "isotope": "17O", "quadrupole_coupling_size_MHz": 8.49, "highest_NQR_line_MHz": 2.55}, "O2": {"Vzz_1e21_V_per_m2": 8.09, "asymmetry": 0.01, "isotope": "17O", "quadrupole_coupling_size_MHz": 5.01, "highest_NQR_line_MHz": 1.5}}}, "structure": {"cell": {"a": 5.894, "c": 7.279}, "sites": [["Ba", "1a", 0, 0, 0], ["Ba", "2d", "1/3", "2/3", 0.3402], ["Ca", "1b", 0, 0, 0.5], ["Sb", "2d", "1/3", "2/3", 0.8348], ["O", "3e", 0.5, 0, 0], ["O", "6i", 0.1756, 0.8244, 0.6875]], "relaxed_in": "r²SCAN", "starting_structure": "a calculated one from the Alexandria database"}, "ground_state": {"method": "r²SCAN", "program": "dft", "energy_above_hull_meV_per_atom": 7, "magnetic_order": "none"}, "notes_on_the_results": {"notes": ["By Löwdin's projections, Sb's p orbital along the axis of Vzz holds 0.59 electrons, and the two across it 0.60 each on average. These counts move charge from anions to cations, so they compare only between sites with like neighbours, and to about 0.03 electron. In our tests an imbalance of under 0.2 electron followed the gradient poorly.", "The remaining notes are on the crystal's structure and ground state.", "The crystal lies 7 meV per atom above another structure of this formula, a measured one (COD 2104082) in space group C2/c."]}, "run_times": {"this_property": ["r²SCAN single point with electric field gradients (15 atoms, 240 k-points): 11 s on 4 vCPUs (AMD EPYC).", "r²SCAN single point (15 atoms, 240 k-points): 13 s on 4 vCPUs (AMD EPYC).", "Together these used 96 vCPU-seconds."]}}